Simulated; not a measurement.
{"formula": "ZrNbGa6", "space_group": "P4/mmm", "property": "optical response and colour of a metal", "method": {"name": "r²SCAN", "program": "dft", "known_error": "In our tests on 21 metals, its reflectance near 633 nm missed the measured one by 4 percentage points in the median, but by 19 to 28 in copper, TiN and AuAl₂, and in an earlier test by 38 in VN."}, "notes": ["The spectrum is that of independent particles, without local fields or spin–orbit coupling. The free electrons' damping isn't calculated, but taken as 0.1 eV. The transitions between bands are smeared by 0.1 eV, and their lifetimes, which would smooth peaks and dips, are left out.", "A reflectance is a flat surface's at normal incidence, and the colour is that of its mirror reflection in daylight. They and ε are means over polarisations. The film is free-standing and has that mean ε, and the sunlight is AM1.5G. The sphere is far smaller than the wavelength, and a value for a range is a mean over photon energy.", "The lowest plasmon is taken as the first energy at which ε₁ rises through zero with an ε₂ under 2, or under 5 if that zero is sharp. The strongest peak of energy loss can lie far higher. Over 8 eV ε₁ often grazes zero, so the plasmon can be many eV wide, and another zero could have counted. Its energy hasn't been tested against measurement."], "structure": {"cell": {"a": 3.83, "c": 8.944}, "sites": [["Zr", "1a", 0, 0, 0], ["Nb", "1d", 0.5, 0.5, 0.5], ["Ga", "1b", 0, 0, 0.5], ["Ga", "1c", 0.5, 0.5, 0], ["Ga", "4i", 0, 0.5, 0.2556]], "relaxed_in": "r²SCAN", "starting_structure": "a calculated one, made by putting other elements into a structure from the Materials Project or the Crystallography Open Database and relaxing it with the learned potential PET-OMat"}, "values": {"unscreened_plasma_energy_of_free_electrons_eV": 3.41, "least_unscreened_plasma_energy_over_polarisations_eV": 3.06, "polarisation_of_plasmon_and_onset": "across c", "lowest_plasmon_eV": 15.67, "interband_onset_eV": null, "reflectance_percent": {"450 nm": 57, "550 nm": 54, "633 nm": 51, "650 nm": 51}, "permittivity_at_633_nm": {"ε1": 18, "ε2": 22}, "interband_ε2": {"0.5 eV": 27, "0.75 eV": 24, "1 eV": 19, "1.25 eV": 19, "1.5 eV": 23, "2 eV": 22, "3 eV": 32, "5 eV": 14}, "colour_CIELAB": {"L*": 78, "a*": -3, "b*": -4, "C*": 4}, "sunlight_absorbed_by_an_opaque_piece_percent": 47, "daylight_through_a_10_nm_film_percent": 15, "width_of_hyperbolic_range_eV": 0.0, "absorption_of_a_small_sphere_in_water_um2_per_um3": {"400 to 700 nm": 6.3, "700 to 1350 nm": 3.2}, "mean_interband_ε2_from_800_to_2500_nm": 22}, "ground_state": {"method": "r²SCAN", "program": "dft", "energy_above_hull_meV_per_atom": 4, "magnetic_order": "none"}, "notes_on_the_results": {"notes": ["The free electrons' plasma energy is 3.41 eV (3.6 across c and 3.1 along c). The plasmon is given for light polarised across c, where the crystal conducts best. That polarisation's ε₁ first rises through zero at 0.59 eV, but with an ε₂ of 27 that is too damped to count as a plasmon. The lowest zero that is sharp, or has little loss, is the plasmon at 15.67 eV.", "Up to 8 eV, the mean ε₂ of the transitions between bands has local peaks of 27 at 0.5 eV and 32 at 3.0 eV. For light polarised across c, the ε₂ of the transitions between bands is already over 1 at 0.3 eV, the lowest energy that is looked at, so no onset is given. A clear window, in which it stays under 1 just above the plasmon, is looked for only where the plasmon lies under 5 eV.", "At 633 nm, depending on the polarisation, it reflects 49% across c and 54% along c, a contrast of 4 points by the unrounded values.", "The absorption of a small sphere of it in water has no strong, clear peak between 0.5 and 5 eV, but rises to 34 μm² per μm³ by 5 eV. The sphere's plasmon needs ε₁ near −3.5 and a small ε₂.", "From 2.95 eV to 3.34 eV, ε₁ is negative for one polarisation and positive for another, and that is the widest of several such stretches. But to count as hyperbolic it has to be larger in size than ε₂ in both, and no such range is 0.05 eV wide. Within that stretch it comes nearest at 3.15 eV, where ε is 5.8 + 34i across c and −4.6 + 27i along c."]}, "run_times": {"this_property": ["r²SCAN single point with independent-particle optics (8 atoms, 432 k-points, 102 bands, k·p interpolation between the k-points): 58 s on 4 vCPUs (AMD EPYC)."]}}